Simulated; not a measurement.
{"formula": "PuPO4", "space_group": "P2_1/c", "property": "effective masses", "method": {"name": "r²SCAN without spin–orbit coupling or phonons, as the bare bands' conductivity masses, averaged over each edge's carriers at 300 K", "program": "The DFT code and BoltzTraP2 26.3.1"}, "notes": ["A carrier's mass is the harmonic mean over directions.", "The distance to the next band is the least at one k-point, among the states within 0.1 eV of the edge.", "A density-of-states mass is that of one band with both spins which would hold as many carriers.", "The moments are held in their order, which a real crystal may have lost at 300 K. Another order, even of nearly the same energy, can halve or double a heavy mass.", "Values are capped at 50 mₑ. A heavier mass is only rough, and the interpolation's noise can make it far too light.", "In reality an actinide's 5f bands are much changed by spin–orbit coupling and by correlation, which are left out, so the figures for any edge that is made of them are only a rough guide.", "Coordinates of k are in the reciprocal axes of the conventional cell.", "The remaining notes are on the crystal's structure and ground state.", "A partly filled 5f shell has several states in r²SCAN, and a calculation can end in one that is up to 0.1 eV per atom above the lowest, with another gap and another ranking of the magnetic orders.", "r²SCAN puts the filled 5f levels of plutonium too high and the empty ones too low, so the real gap may be much wider than r²SCAN's, as it was by 1.5 to 2 eV in our tests of three dioxides.", "With spin–orbit coupling a gap in r²SCAN is usually too narrow, so it needn't be nearer the real one than the gap without.", "r²SCAN can choose the wrong magnetic order, or give one to a crystal that really has none."], "caution": "Some of these results are doubtful; see the notes after them.", "structure": {"cell": {"a": 6.428, "b": 7.023, "c": 8.133, "beta": 126.36}, "sites": [["Pu", "4e", 0.1838, 0.1658, 0.2864], ["P", "4e", 0.3051, 0.6655, 0.1909], ["O", "4e", 0.1117, 0.6669, 0.6117], ["O", "4e", 0.1925, 0.509, 0.2495], ["O", "4e", 0.3306, 0.6062, 0.0212], ["O", "4e", 0.4174, 0.2189, 0.1315]], "relaxed_in": "r²SCAN", "starting_structure": "a calculated one from the Materials Project"}, "values": {"electron_mass_mₑ": 36, "electron_masses_by_direction_mₑ": {"at 5° from c": 24, "along b": 40, "at 5° from the normal to the bc plane": "over 50"}, "electron_density_of_states_mass_mₑ": 18, "effective_density_of_conduction_states_at_300_K_per_cm3": 1.9e+21, "conduction_bottom_at": "near k = (0, 0.38, 0)", "distance_to_the_next_conduction_band_of_its_spin_eV": 0.0, "distance_to_the_conduction_bottom_of_the_other_spin_eV": 1.61, "hole_mass_mₑ": "over 50", "hole_masses_by_direction_mₑ": {"along b": "over 50", "at 9° from [10−1]": "over 50", "at 8° from [101]": "over 50"}, "hole_density_of_states_mass_mₑ": 25, "effective_density_of_valence_states_at_300_K_per_cm3": 3.2e+21, "valence_top_at": "Γ", "distance_to_the_next_valence_band_of_its_spin_eV": 0.0, "distance_to_the_valence_top_of_the_other_spin_eV": 2.96}, "ground_state": {"method": "r²SCAN", "program": "dft", "energy_above_hull_meV_per_atom": 0, "magnetic_order": "ferromagnetic", "kind_of_order_is_decided_in_this_method": false}, "notes_on_the_results": {"notes": ["Electrons, whose edge lies at a point near k = (0, 0.38, 0): 23.7 mₑ at 5° from c, 39.8 along b and 65 at 5° from the normal to the bc plane, with a harmonic mean of 36.3. Their density-of-states mass, that of one band with both spins which would hold as many carriers as all their valleys do, is 18.1 mₑ. At the edge's own wavevector, the next band of its spin lies 0.02 eV higher. Among the states within 0.1 eV of the edge, that vertical distance falls to zero. The other spin's edge lies about 1.61 eV higher.", "Holes, whose edge lies at Γ: 53 mₑ along b, 100 at 9° from [10−1] and 160 at 8° from [101], with a harmonic mean of 87. Their density-of-states mass, that of one band with both spins which would hold as many carriers as all their valleys do, is 25.2 mₑ. At the edge's own wavevector, the next band of its spin lies 0.01 eV lower. Among the states within 0.1 eV of the edge, that vertical distance falls to zero. The other spin's edge lies about 2.96 eV lower.", "The gap of these bands, 0.93 eV, is well under HSE06's, 3.49, so their edges may be other states than the real ones, or have other shapes.", "A check of the slopes at some points suggests that the interpolation makes the electrons about 9% too heavy.", "A check of the slopes at some points suggests that the interpolation makes the holes about 12% too heavy.", "The remaining notes are on the crystal's structure and ground state.", "The ground state's moments on plutonium are the spins alone, without the orbital moments that spin–orbit coupling brings. The real moments on plutonium, and their order, may be quite different, or they may vanish.", "The magnetic order is undecided, since the lowest states are too close to rank with confidence."], "on_the_method": {"known_error": "We have no test on magnets or on bands as narrow as its electrons' and holes', whose masses depend strongly on the functional, and whose real carriers often hop as small polarons."}}, "run_times": {"this_property": ["r²SCAN single point with band energies, 5 runs (24 atoms, 144 k-points, spin-polarised): from 64 s (bands at 1 k-point) to 2.4 min (bands at 320 k-points) on 16 vCPUs (AMD EPYC), summing to 8.6 min.", "BoltzTraP2, band interpolation and Boltzmann transport (24 atoms, 16 bands, 216 irreducible k-points): 8 s on 4 vCPUs (AMD EPYC).", "Together these used 2.3 vCPU-hours."]}}